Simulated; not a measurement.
{"formula": "C14H14S2", "space_group": "P2_1", "property": "effective masses", "method": {"name": "r²SCAN+rVV10 without spin–orbit coupling or phonons, as the bare bands' conductivity masses, averaged over each edge's carriers at 300 K", "program": "The DFT code and BoltzTraP2 26.3.1"}, "notes": ["A carrier's mass is the harmonic mean over directions.", "The distance to the next band is the least at one k-point, among the states within 0.1 eV of the edge.", "A density-of-states mass gives the effective density of states at 300 K, and can lie under the conductivity mass where a band isn't parabolic.", "Values are capped at 50 mₑ. A heavier mass is only rough, and the interpolation's noise can make it far too light.", "Coordinates of k are in the reciprocal axes of the conventional cell.", "The remaining notes are on the crystal's structure and ground state.", "In a crystal of molecules, the gap in r²SCAN+rVV10 was typically 35 to 45% narrower than by G₀W₀ in our tests."], "caution": "Some of these results are doubtful; see the notes after them.", "values": {"electron_mass_mₑ": 11, "electron_masses_by_direction_mₑ": {"along b": 5.7, "at 5° from [101]": 17, "at 29° from a": 24}, "electron_density_of_states_mass_mₑ": 13, "effective_density_of_conduction_states_at_300_K_per_cm3": 1.2e+21, "conduction_bottom_at": "zone-boundary point k = (0, 0, 0.5)", "distance_to_the_next_conduction_band_eV": 0.0, "hole_mass_mₑ": 44, "hole_masses_by_direction_mₑ": {"along b": 33, "at 15° from the normal to the bc plane": 37, "at 15° from c": "over 50"}, "hole_density_of_states_mass_mₑ": 25, "effective_density_of_valence_states_at_300_K_per_cm3": 3.1e+21, "valence_top_at": "zone-boundary point k = (0.5, 0.5, −0.5)", "distance_to_the_next_valence_band_eV": 0.0}, "structure": {"cell": {"a": 7.353, "b": 5.654, "c": 14.558, "beta": 93.32}, "sites": [["C", "2a", 0.0186, 0, 0.4156], ["C", "2a", 0.0316, 0.0735, 0.6768], ["C", "2a", 0.1368, 0.6299, 0.3662], ["C", "2a", 0.1504, 0.4461, 0.6263], ["C", "2a", 0.1359, 0.0808, 0.1777], ["C", "2a", 0.1652, 0.844, 0.4123], ["C", "2a", 0.1753, 0.2322, 0.6734], ["C", "2a", 0.167, 0.1988, 0.0132], ["C", "2a", 0.1976, 0.0324, 0.0833], ["C", "2a", 0.2205, 0.1574, 0.9248], ["C", "2a", 0.2842, 0.8214, 0.0621], ["C", "2a", 0.3095, 0.9474, 0.9056], ["C", "2a", 0.3465, 0.9104, 0.4571], ["C", "2a", 0.341, 0.778, 0.9743], ["H", "2a", 0.037, 0.1667, 0.4518], ["H", "2a", -0.0077, 0.1325, 0.1747], ["H", "2a", 0.0511, 0.907, 0.7127], ["H", "2a", 0.0978, 0.3629, 0.0278], ["H", "2a", 0.1528, 0.9265, 0.2222], ["H", "2a", 0.1953, 0.2891, 0.8714], ["H", "2a", 0.2134, 0.2269, 0.21], ["H", "2a", 0.2485, 0.5049, 0.3632], ["H", "2a", 0.262, 0.5711, 0.6234], ["H", "2a", 0.3087, 0.688, 0.1151], ["H", "2a", 0.3336, 0.9631, 0.5288], ["H", "2a", 0.4038, 0.062, 0.4219], ["H", "2a", 0.4114, 0.6147, 0.9598], ["H", "2a", 0.4438, 0.7658, 0.455], ["S", "2a", 0.3876, 0.8745, 0.7955], ["S", "2a", 0.3971, 0.1839, 0.7262]], "relaxed_in": "r²SCAN+rVV10", "starting_structure": "a measured one from the Crystallography Open Database"}, "ground_state": {"method": "r²SCAN+rVV10", "program": "dft", "energy_above_hull_meV_per_atom": 123, "magnetic_order": "none"}, "notes_on_the_results": {"notes": ["The conduction band comes within 0.02 eV of its bottom at a point near k = (0.5, 0.4, 0) too.", "The valence band comes within 0.02 eV of its top at a point near k = (0.5, 0.4, 0) too.", "Holes, whose edge lies at the zone-boundary point k = (0.5, 0.5, −0.5): 33.1 mₑ along b, 36.8 at 15° from the normal to the bc plane and 96 at 15° from c, with a harmonic mean of 44.2. Their band comes within 0.02 eV of that edge at a point near k = (0.5, 0.4, 0), where the gap counts as direct. Their density-of-states mass, with all bands and valleys, is 24.8 mₑ. Two bands meet at the edge, to within 5 meV.", "HSE06 puts the conduction bottom at zone-boundary point k = (0.5, 0, −0.5), so the electrons' masses may differ from these.", "The remaining notes are on the crystal's structure and ground state.", "Its volume ends 6% smaller than in the measured structure from which it began. The calculation leaves out thermal and zero-point expansion."], "on_the_method": {"known_error": "We have no test on crystals of molecules or on bands as narrow as its electrons' and holes', whose masses depend strongly on the functional, and whose real carriers often hop as small polarons."}}, "run_times": {"this_property": ["r²SCAN+rVV10 single point with band energies, 6 runs (60 atoms, 18 k-points): from 6 s (bands at 1 k-point) to 3.5 min (bands at 320 k-points) on 16 vCPUs, summing to 8.3 min.", "BoltzTraP2, band interpolation and Boltzmann transport (60 atoms, 10 bands, 397 irreducible k-points): 4 s on 4 vCPUs (Intel Xeon).", "Together these used 2.2 vCPU-hours."]}}